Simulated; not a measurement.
{"formula": "ZrMn4P2", "space_group": "P4_2/mnm", "property": "magnetocrystalline anisotropy and orbital moments", "method": {"name": "r²SCAN with spin–orbit coupling, in the projected form, by second variation, summed by tetrahedra, without the spins' canting", "program": "dft", "known_error": "On 20 ferromagnetic metals in our tests, given their measured structures and orders, it had the measured easy direction for 16 and the anisotropy constant within a factor of two for 10, but another order can reverse its sign. r²SCAN has no unique form for spins that can tilt. On 60 random magnets with small cells, in the DFT code but with smearing, older PAW data and coarser k-meshes, the spin–orbit part in its multicollinear form, which we trust less, differed from the projected form's by a median of 21%, and had the other sign for 6."}, "notes": ["The anisotropy is for 0 K, and includes the dipolar energy. We haven't tested the orbital moments against measurements.", "The remaining notes are on the crystal's structure and ground state.", "r²SCAN can give a metal moments that are too large, or that the real one lacks, and can choose the wrong order."], "values": {"anisotropy_constant_MJ_per_m3": 0.73, "anisotropy_energy_meV_per_magnetic_atom": 0.11, "easy_axis": "c", "direction_is_clear_of_the_k_point_error": true, "orbital_moments_μB": {"spins along c": {"Zr": -0.001, "Mn": 0.023}, "spins along a": {"Zr": -0.003, "Mn": 0.016}}}, "structure": {"cell": {"a": 7.019, "c": 3.748}, "sites": [["Zr", "2a", 0, 0, 0], ["Mn", "8i", 0.1564, 0.5899, 0], ["P", "4f", 0.2898, 0.2898, 0]], "relaxed_in": "r²SCAN", "starting_structure": "a calculated one, made by putting other elements into a structure from the Materials Project or the Crystallography Open Database and relaxing it with the learned potential PET-OMat"}, "ground_state": {"method": "r²SCAN", "program": "dft", "energy_above_hull_meV_per_atom": 39, "magnetic_order": "antiferromagnetic"}, "notes_on_the_results": {"notes": ["In the calculated order, spins are parallel out to 2.53 Å, and opposed in all of the Mn–Mn pairs at 2.59 Å and in none at 3.75 Å. The real crystal's pattern can be another.", "Spin–orbit coupling is added to the collinear state by second variation. In r²SCAN the spin moments within atomic spheres are Zr ±0.09, Mn ±2.45 μB.", "The easy axis is c. Spins at right angles to it, along a, cost 0.106 meV per magnetic atom more, so K = 0.73 MJ/m³, to within about 0.02 from the k-points and how they are summed.", "In meV per magnetic atom, the energy along a less that along c is made of +0.142 from spin–orbit coupling in second variation with smearing, +0.006 from removing the smearing and −0.042 from the dipolar fields between the atoms (without a sample's shape). Half the change in each element's spin–orbit energy is Zr −0.001, Mn +0.142, P −0.001. That splits what two elements cause together equally between them, and would add up to the first part if second order were exact.", "Orbital moments are means over a site's atoms, projected on orthogonalised (Löwdin) atomic orbitals, in second variation, and positive where parallel to the atom's spin.", "The dipolar part is summed over the spin density of the run without spin–orbit coupling. It leaves out each atom's field on itself, taking an atom to be all the points that lie nearest to it. With touching spheres as the atoms, it would be −0.041 meV per magnetic atom, in place of −0.042.", "In its projected form, r²SCAN sees the spin density only along the direction that is being tested, so a tilt of the spins away from that direction has no exchange field. Symmetry lets the spins cant when they lie along some of these directions. The projected form leaves out the energy of that canting, which can exceed the whole anisotropy, and reverse its sign.", "The finest k-mesh has 2,000 points. The directions' energies are summed on it by tetrahedra, which have no smearing but converge more slowly with the k-mesh. The density, the spin and orbital moments and the elements' shares have a Gaussian smearing of 0.1 eV. The PAW data and the cutoff, of 528 eV, are the defaults of the DFT code."]}, "run_times": {"this_property": ["r²SCAN single point (14 atoms, 250 k-points, spin-polarised): 22 s on 8 vCPUs (Intel Xeon).", "NumPy and SciPy, dipolar sum over the spin density: 5 s on 8 vCPUs (Intel Xeon).", "r²SCAN single point with force-theorem magnetic anisotropy, continued from the converged state (14 atoms, 250 k-points, 2,000-point k-mesh for the non-self-consistent bands, spin-polarised): 3.9 min on 8 vCPUs (Intel Xeon).", "Together these used 35 vCPU-minutes."]}}